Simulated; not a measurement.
{"formula": "BiNpPuO2", "space_group": "Cmcm", "property": "band gap", "method": {"name": "HSE06, without phonons or spin–orbit coupling", "program": "dft", "known_error": "In our tests HSE06 left no gap in two magnets that are measured to have one of about 1 eV or more."}, "notes": ["The calculation keeps the crystal's symmetry, so it could miss a gap that needs orbitals or charges to order, or atoms to pair.", "The remaining notes are on the crystal's structure and ground state.", "A partly filled 5f shell has several states in r²SCAN, and a calculation can end in one that is up to 0.1 eV per atom above the lowest, with another gap and another ranking of the magnetic orders. In our tests, r²SCAN's volumes for metals with moments on uranium, plutonium or americium ran from 6% too small to 15% too large.", "The ground state's moments on neptunium and plutonium are the spins alone, without the orbital moments that spin–orbit coupling brings. The real moments on neptunium and plutonium, and their order, may be quite different, and in many such metals they vanish.", "DFT can miss strong correlation in the 5f bands of neptunium and plutonium, so the real states at the Fermi level may be quite different.", "Without a U, r²SCAN can turn an insulating oxide or halide with moments into a metal.", "r²SCAN can give a metal moments that are too large, or that the real one lacks, and can choose the wrong order."], "caution": "Some of these results are doubtful; see the notes after them.", "structure": {"cell": {"a": 5.591, "b": 13.345, "c": 5.618}, "sites": [["Bi", "4c", 0, 0.2503, 0.25], ["Np", "4c", 0, 0.5916, 0.25], ["Pu", "4c", 0, 0.9089, 0.25], ["O", "8e", 0.2508, 0, 0]], "relaxed_in": "r²SCAN", "starting_structure": "a calculated one from the Alexandria database"}, "values": {"band_gap_eV": 0.0}, "ground_state": {"method": "r²SCAN", "program": "dft", "energy_above_hull_meV_per_atom": 0, "band_gap_eV": 0.0, "band_gap_with_spin_orbit_eV": 0.0, "magnetic_order": "ferromagnetic", "kind_of_order_is_decided_in_this_method": false}, "notes_on_the_results": {"notes": ["Neither spin has a gap at the Fermi level in HSE06.", "HSE06's state is the lower of two that were found with the d or f orbitals filled differently, by 4 meV per atom.", "The remaining notes are on the crystal's structure and ground state.", "The magnetic order is undecided, since an order that lay near or below parallel spins in rougher runs has no final run on this structure.", "A distortion to a lower symmetry shifts atoms by up to 0.04 Å, which is averaged out in the structure that is given."]}, "run_times": {"this_property": ["HSE06 single point with band energies, 2 runs (10 atoms, 80 k-points, bands at 11 k-points, spin-polarised): 20 to 45 min each on 16 vCPUs (Intel Xeon).", "PBEsol+U single point, 3 runs (10 atoms, 18 k-points, spin-polarised): 24 s to 3.2 min each on 4 vCPUs (Intel Xeon), summing to 4.3 min.", "PBEsol+U search for the lowest filling of the orbitals (10 atoms, 18 k-points, spin-polarised, light settings): 4.7 min on 4 vCPUs (Intel Xeon).", "HSE06 single point with band energies, with its SCF unconverged, 4 runs (10 atoms, 80 k-points, bands at 11 k-points, spin-polarised): 1.9 to 5.6 min each on 16 vCPUs, summing to 15 min.", "Together these used 22 vCPU-hours."]}}